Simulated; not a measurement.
{"formula": "LaAg3S3", "space_group": "R-3", "property": "electric field gradients and quadrupole couplings", "method": {"name": "r²SCAN", "program": "dft", "known_error": "In our tests on 74 crystals, 83 quadrupole couplings of various elements lay typically 10% from the measured ones, and within 25% four times in five, though small ones can be far off."}, "notes": ["The gradients are for atoms at rest. Vzz is the tensor's principal value of largest size. A coupling is the size of eQVzz/h, for the isotope's tabulated quadrupole moment Q (Stone, IAEA, INDC(NDS)-0833, 2021).", "The remaining notes are on the crystal's structure and ground state.", "r²SCAN puts Cu's and Ag's filled d levels too high, so such a compound's gap is typically 0.6 to 1.1 eV too narrow, and can close."], "values": {"sites": {"Ag": {"Vzz_1e21_V_per_m2": 1.79, "asymmetry": 0.48}, "La": {"Vzz_1e21_V_per_m2": 2.52, "asymmetry": 0.0, "Vzz_axis": "along c", "isotope": "139La", "quadrupole_coupling_size_MHz": 12.6, "highest_NQR_line_MHz": 2.69}, "S": {"Vzz_1e21_V_per_m2": -1.95, "asymmetry": 0.45, "isotope": "33S", "quadrupole_coupling_size_MHz": 3.28, "highest_NQR_line_MHz": 1.69}}}, "structure": {"cell": {"a": 7.349, "c": 20.6}, "sites": [["Ag", "18f", 0.0022, 0.3215, 0.1234], ["La", "6c", 0, 0, 0.3337], ["S", "18f", 0.0016, 0.348, 0.9212]], "relaxed_in": "r²SCAN", "starting_structure": "a calculated one from the Alexandria database"}, "ground_state": {"method": "r²SCAN", "program": "dft", "energy_above_hull_meV_per_atom": 37, "magnetic_order": "none"}, "run_times": {"this_property": ["r²SCAN single point with electric field gradients (14 atoms, 5×5×5 k-mesh): 19 s on 4 vCPUs (AMD EPYC)."]}}